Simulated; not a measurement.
{"formula": "La2ScMg5", "space_group": "I4/mmm", "property": "plasma frequency and Fermi velocity", "method": {"name": "r²SCAN", "program": "The DFT code and BoltzTraP2 26.3.1", "known_error": "In our tests on 28 metals, its plasma frequencies missed the measured ones by 13% in the median and were mostly too high, most of all in the magnets Fe and FeSn, at 1.7 and 2.6 times the measured."}, "notes": ["BoltzTraP2 interpolated the bands from 1624 irreducible k-points. The sums over the Fermi surface are at 300 K, without spin–orbit coupling. The plasma frequency is Drude's, unscreened. All electrons are taken to have one mean free path λ, which isn't calculated. Correlations that make electrons heavier are left out.", "These are the figures of the magnetic order that is given, and can change much with that order."], "caution": "The crystal's structure or ground state is in some doubt; see the notes after the results.", "values": {"plasma_frequency_eV": 3.11, "rms_fermi_velocity_1e5_m_per_s": 3.38, "resistivity_times_mean_free_path_1e-16_ohm_m2": 18.8, "lowest_plasma_frequency_eV": 2.44, "highest_plasma_frequency_eV": 3.39, "resistivity_times_mean_free_path_along_best_axis_1e-16_ohm_m2": 16.6, "resistivity_times_mean_free_path_along_worst_axis_1e-16_ohm_m2": 25.7, "spin_polarisation_of_current_percent": -9}, "structure": {"cell": {"a": 5.083, "c": 16.622}, "sites": [["La", "4e", 0, 0, 0.2586], ["Sc", "2a", 0, 0, 0], ["Mg", "2b", 0, 0, 0.5], ["Mg", "8g", 0, 0.5, 0.1068]], "relaxed_in": "r²SCAN", "starting_structure": "a calculated one from the Alexandria database"}, "ground_state": {"method": "r²SCAN", "program": "dft", "energy_above_hull_meV_per_atom": 69, "magnetic_order": "ferromagnetic", "kind_of_order_is_decided_in_this_method": false}, "notes_on_the_results": {"notes": ["The plasma frequency is 3.39 eV in the ab plane and 2.44 along c, with a root mean square of 3.11.", "The resistivity times λ is 16.6 × 10⁻¹⁶ Ω m² in the ab plane and 25.7 along c, with a harmonic mean of 18.8.", "The mean plasma frequency is 2.09 eV for the majority spin and 2.30 eV for the minority spin, which add in squares. In these sums the two spins have 0.39 and 0.48 states per eV and atom, with root-mean-square velocities of 3.40 and 3.35 × 10⁵ m/s. With one relaxation time, the current's spin polarisation is 9%, in favour of the minority spin.", "The remaining notes are on the crystal's structure and ground state.", "The magnetic order is undecided, since a rougher run with opposed spins, which are slight within the atomic spheres, ended near or below parallel spins and wasn't followed up. DFT often gives a metal weak moments that the real one lacks, so this one's may not be real."]}, "run_times": {"this_property": ["r²SCAN single point with band energies, 10 runs (8 atoms, 392 k-points, spin-polarised): from 11 s (bands at 46 k-points) to 37 s (bands at 812 k-points) on 16 vCPUs (AMD EPYC), summing to 3.7 min.", "BoltzTraP2, band interpolation and Boltzmann transport, 5 runs (8 atoms, 12 bands): from 4 s (46 irreducible k-points) to 20 s (1,624 irreducible k-points) on 4 vCPUs (Intel Xeon), summing to 40 s.", "Together these used 61 vCPU-minutes."]}}